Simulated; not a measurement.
{"formula": "Nb5Sb4", "space_group": "I4/m", "property": "electric field gradients and quadrupole couplings", "method": {"name": "r²SCAN", "program": "dft", "known_error": "In our tests on 74 crystals, 83 quadrupole couplings of various elements lay typically 10% from the measured ones, and within 25% four times in five, though small ones can be far off."}, "notes": ["The gradients are for atoms at rest. Vzz is the tensor's principal value of largest size. A coupling is the size of eQVzz/h, for the isotope's tabulated quadrupole moment Q (Stone, IAEA, INDC(NDS)-0833, 2021). A site's number counts its element's sites in the structure's order.", "Spin–orbit coupling is left out, which can move the gradients at and beside Sb. In our tests it moved some heavy elements' by next to nothing, and Bi's in Bi₂Se₃ by over half."], "caution": "Some of these results are doubtful; see the notes after them.", "structure": {"cell": {"a": 10.386, "c": 3.581}, "sites": [["Nb", "2a", 0, 0, 0], ["Nb", "8h", 0.3113, 0.3733, 0], ["Sb", "8h", 0.0543, 0.2913, 0]], "relaxed_in": "r²SCAN", "starting_structure": "a measured one from the Crystallography Open Database"}, "values": {"sites": {"Nb1": {"Vzz_1e21_V_per_m2": -5.72, "asymmetry": 0.0, "isotope": "93Nb", "quadrupole_coupling_size_MHz": 44.3, "highest_NQR_line_MHz": 7.38}, "Nb2": {"Vzz_1e21_V_per_m2": -4.06, "asymmetry": 0.15, "isotope": "93Nb", "quadrupole_coupling_size_MHz": 31.4, "highest_NQR_line_MHz": 5.23}, "Sb": {"Vzz_1e21_V_per_m2": -15.1, "asymmetry": 0.15, "Vzz_axis": "at right angles to c (towards a neighbouring Nb)", "isotope": "121Sb", "quadrupole_coupling_size_MHz": 198, "highest_NQR_line_MHz": 59.1}}}, "ground_state": {"method": "r²SCAN", "program": "dft", "energy_above_hull_meV_per_atom": 0, "magnetic_order": "none"}, "notes_on_the_results": {"notes": ["By Löwdin's projections, Sb's p orbital along the axis of Vzz holds 1.22 electrons, and the two across it 1.09 each on average. These counts move charge from anions to cations, so they compare only between sites with like neighbours, and to about 0.03 electron. So small an imbalance says little about the gradient.", "At Nb1 and Nb2, a coarser mesh of k-points may change the gradient by up to a quarter, or by 0.04 × 10²¹ V/m² where it is small.", "The remaining notes are on the crystal's structure and ground state.", "Learned potentials relaxed some other structures of this formula and put them higher, and DFT didn't calculate them, so one may still be lower."]}, "run_times": {"this_property": ["r²SCAN single point with electric field gradients, 2 runs (9 atoms): 6 s (1,029 k-points) and 11 s (2,187 k-points) on 16 vCPUs (AMD EPYC).", "r²SCAN single point (9 atoms, 648 k-points): 13 s on 16 vCPUs (Intel Xeon).", "Together these used 8.0 vCPU-minutes."]}}